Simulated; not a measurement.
{"defect": "Al in place of Si", "passivant": "H", "place": "3.1 Å into the 4H-SiC from interface 1, the Si face, (0001), of 4H-SiC under nitrided SiO₂", "stack": "nitrided SiO₂ on the polar faces of 4H-SiC", "series": ["H beside an impurity on one Si site of 4H-SiC (at Si136) in a stack of nitrided SiO₂ on the polar faces of 4H-SiC, by the impurity", "H beside Al on the Si site of 4H-SiC in a stack of nitrided SiO₂ on the polar faces of 4H-SiC, by its depth at interface 1, the Si face, (0001), of 4H-SiC under nitrided SiO₂"], "model": "The clean cell has 283 atoms and is 11.1 × 11.1 Å in the plane. It repeats 15 Å of 4H-SiC and 12 Å of amorphous SiO₂, with no vacuum. In the plane the 4H-SiC has r²SCAN's lattice constant (a = 3.078 Å). The film is one small, fully bonded network of about 2.3 g/cm³, which stands in for the glass. It has five N atoms near interface 1, but its band edges and permittivity are taken as the pure oxide's. Interface 1 has six Si–O and five Si–N bonds to the film, with one C adatom on three Si. Interface 2 has three C–Si and three C–O bonds to the film, with eight threefold N atoms in place of C. The cell is one of 48 networks that were annealed by switching bonds under a model of springs, with three H atoms on chosen sorts of site. The learned potential PET-MAD relaxed the lowest, and r²SCAN chose among eight for a low energy, a clean gap, a small field in the channel and a usual density. The cell was aged until 47 anneals and pushes with PET-MAD proposed nothing that r²SCAN put 0.01 eV lower. r²SCAN then relaxed its atoms and its period. A real interface has many local structures, and this is only one.", "method": "Plane-wave PAW DFT in our DFT code, with waves that fade out about a cutoff of 510 eV and end at 561, the one k-point (¼, ¼, ¼) and 0.01 eV of Gaussian smearing. The meta-GGA r²SCAN and the screened hybrid HSE06 each relaxed all the atoms, at a fixed lattice. The learned potential PET-MAD, which knows no charge, relaxed 50 starts of the bare defect and 72 with the passivant, and proposed their forms. Rough neutral single points, and then the relaxed states' orbitals, suggested which charges could be stable with the Fermi level between about -0.2 and 3.4 eV on HSE06's scale below. No charge past ±4 was tried, nor past ±2 in a cell that differs from the clean one only by an O atom or an added H. r²SCAN relaxed the likeliest forms, and any that were built by rule, with the charge +1, 0 or −1 when bare and +2, +1, 0, −1, −2, −3 or −4 with the passivant. In each charge that the bare defect or the passivated one held, it also relaxed any new form among the lowest two that another learned potential found from those forms and 32 or more distortions. For the bare and the passivated defect that search had two rounds, whose starts and forms are counted together, repeats included. The second had more and other distortions, and handed up to twice as many forms to r²SCAN. HSE06 relaxed the lowest of them, and further starts. Each charge's lowest state was then solved again with a free spin and a search for lower electronic states. A charge counts only if it stays at the defect, and its periodic images are removed by this study's own solution of Komsa and Pasquarello's model for layered dielectrics. The single points are only of the charges that HSE06 holds. So small a cell can't show a shallow level. A layer's band edges are calculated apart, in the same functional on a k-mesh, and lined up by the potential at its inner atoms. They are the bulk material's, and lack a thin layer's confinement, though a monolayer's are those of the lone sheet. A crystal's have r²SCAN's shift from spin–orbit coupling, which nothing else has, and a glass's lie in the tails of its bands. No energy has vibrations or temperature.", "known_errors": "Against 10 measured activation energies of H₂'s reaction with dangling bonds and of the H's loss, with zero-point terms, HSE06 was 0.35 eV off on average (16% of their size). That missed our marks, but beat predicting no change between like cases. The others' mean misses were: HISS 0.36 eV (17%), r²SCAN 0.39 eV (18%). At the Si and Ge of a channel, its barriers counted from H₂ in the gas were on average 0.33 eV too low (21%), and its energies to free an H atom 0.48 eV too high (18%). Some of the measured barriers count from H₂ dissolved in the oxide, which could move that first error by 0.1 eV (6%) either way. Those are all in Si, SiGe, SiC or SiO₂, and no other material's, passivant's or step's energy was checked. r²SCAN's anharmonic X–H stretches were on average 2.6% from 12 measured ones, some of them on free surfaces. That failed our check, as it did no better between like cases than predicting no change. Against 10 measured levels of dangling bonds at Si and SiC under SiO₂, HSE06 was 0.58 eV off on average (28% of the gap). That failed our check, as it did no better between like cases than predicting no change. On Si its +1/0 levels were on average 0.31 eV too low (28%), and its 0/−1 levels 0.13 eV too high (12%). On SiC those of a C adatom over a second-layer C, which may not be the measured centre, were 2.01 eV too high (62%). On the hollow site, which was tried afterwards, its +1/0 level was 0.43 eV too low (13%), and its 0/−1 level 0.92 eV too high (28%). Against 46 measured levels of main-group defects in bulk crystals, placed in the middle of such stacks' channels, HSE06 gave a value for 43, and was 0.13 eV off on average (7% of the gap). That missed our marks, but beat predicting no change between like cases. Against 24 measured levels of transition metals placed likewise, HSE06 was 0.18 eV off on average (13% of the gap). That passed our check. Against 9 measured levels in insulators, which are less surely assigned, HSE06 gave a value for 7, and was 0.54 eV off on average (8% of the insulator's calculated gap), mostly too low. That missed our marks, but beat predicting no change between like cases. Against 36 measured valence offsets at insulators, HSE06 was 0.73 eV off on average (36% of their size), mostly too low. That missed our marks, but beat predicting no change between like cases. HSE06's isotropic hyperfine couplings were a median of 22% from 9 measured ones. That missed our marks, but beat predicting no change between like cases. A 4×4 k-mesh moved r²SCAN's formation energies of seven defects by up to 0.03 eV (about 1%) in a stack on Si that is 12 Å wide, and a Si vacancy's by 0.18 eV (about 5%) in one of 11 Å. The search for forms had one round unless the method says two, and it can miss a lower one, above all in a glass. After one round, a harder search put some charge over 0.1 eV lower in r²SCAN in 18 of 70 random defects, by 0.55 eV on average (19% of those formation energies) and up to 1.3. After two, a third round did so in 8 of 50 others, by 0.47 eV on average (23% of those formation energies) and up to 1.0. A state with fewer than two unpaired electrons had our DFT code's light search for lower electronic states, and its standard one lowered none of 180 such states. In 139 defects, VASP's r²SCAN levels on the same structures differed by 0.02 eV on average (0.8% of the first layer's HSE06 gap). In 73 cases drawn at random, a wider search from another seed found a passivated form over 0.1 eV lower in r²SCAN for 21, by up to 3.44 eV (74% of its binding energy). In 69 cases, VASP's r²SCAN binding energy on the same structures differed by 0.03 eV on average (0.5%).", "notes": ["The lone interstitial: In HSE06's charge +1 it brings the new bonds Si106–H284 and C121–H284. In HSE06's charge −1 it brings the new bonds Si76–H284, Si81–H284, Si87–H284 and Si116–H284.", "Bare: In HSE06's charge 0 the unpaired carrier is diffuse, with 43% of its spin near the defect and at most 16% on any atom, and the level 0/−1 lies near or past a band edge. So that may be a shallow state which this small cell confines, and whose depth it can't give.", "With the passivant: None of the other charges that were tried gave HSE06 a deep level in that range. This cell can't show a shallow level.", "With the passivant: In charge 0 it lies 1.5 Å into the 4H-SiC from interface 1, the Si face, (0001), of 4H-SiC under nitrided SiO₂.", "The interstitial H that some binding energies count from isn't at the named place in every charge. In HSE06 its charge −1 lies 7.1 Å into the 4H-SiC."], "conventions": "Edges, levels and orbitals count from each functional's own valence edge of 4H-SiC, where that layer comes nearest to the bare defect, though a lone interstitial inside that layer counts from the edge at its own place. A built-in field makes that edge vary with depth, which moves any energy that changes the charge. A binding energy is what it takes to remove the passivant, and a reaction energy is negative where passivation gives energy off. An energy at an edge or at mid-gap has the Fermi level there in 4H-SiC, and each defect in its lowest held charge. Atoms keep their numbers in the clean stack, added ones follow those, and z runs across the layers. Each near atom is at its periodic image nearest the defect, so a bond may cross the cell's edge. An IAO charge is an atom's charge in our DFT code's intrinsic atomic orbitals.", "band_edges_eV": {"HSE06": {"4H-SiC": {"valence": 0.0, "conduction": 3.13}, "amorphous SiO₂": {"valence": -2.52, "conduction": 4.95}}, "HISS": {"4H-SiC": {"valence": 0.0, "conduction": 3.67}, "amorphous SiO₂": {"valence": -2.9, "conduction": 5.64}}, "TASK": {"4H-SiC": {"valence": 0.0, "conduction": 2.96}, "amorphous SiO₂": {"valence": -2.35, "conduction": 6.15}}, "r²SCAN": {"4H-SiC": {"valence": 0.0, "conduction": 2.6}, "amorphous SiO₂": {"valence": -2.09, "conduction": 4.27}}, "G₀W₀ from HSE06, in the bulk crystal, on HSE06's scale, with no like correction to the defect's levels": {"known_error": "G₀W₀'s edges aren't shown to be better than the hybrids'. It has no vertex terms or vibrations, its gap of Si is 1.41 eV, or 26% over the 1.12 measured at room temperature, and a start from r²SCAN made seven crystals' gaps 6 to 15% narrower.", "4H-SiC": {"valence": -0.68, "conduction": 3.01}}}, "binding_energy_eV": {"against a free H atom": {"with both in charge 0": {"HSE06": 3.21, "HISS": 3.57}, "at the valence edge": {"HSE06": 3.21, "HISS": 3.57, "r²SCAN": 3.02}, "at mid-gap": {"HSE06": 1.85, "HISS": 1.99, "r²SCAN": 1.72}, "at the conduction edge": {"HSE06": 0.28, "HISS": 0.15, "r²SCAN": 0.41}}, "against interstitial H, as found at one place 4.9 Å into the 4H-SiC": {"at the valence edge, where HSE06 gives that the charge +1": {"HSE06": 1.56, "r²SCAN": 1.7}, "at mid-gap, where HSE06 gives that the charge +1": {"HSE06": 1.76, "r²SCAN": 1.7}, "at the conduction edge, where HSE06 gives that the charge −1": {"HSE06": -0.94, "r²SCAN": -0.74}}}, "reaction_energy_at_mid-gap_eV": {"exchanging atoms with H₂ molecules": {"HSE06": 0.42, "HISS": 0.28, "r²SCAN": 0.62}}, "effect on the gap of 4H-SiC": {"bare, it has a level in the gap that may be shallow, as in HSE06 its carrier is diffuse; with the passivant, it is neutral across the gap": ["HSE06", "HISS"], "bare, it has the charge −1 across the gap, as a fixed charge or an ionised acceptor; with the passivant, it is neutral across the gap": ["r²SCAN"]}, "lowest_held_charges_as_the_Fermi_level_rises_through_that_gap": {"bare": {"HSE06": ["0", "−1"], "HISS": ["0", "−1"], "TASK": ["−1"], "r²SCAN": ["−1"]}, "passivated": {"HSE06": ["0"], "HISS": ["0"], "r²SCAN": ["0"]}}, "charge_transition_levels_eV": {"bare": {"0/−1": {"HSE06": 0.2, "HISS": 0.26}}, "passivated": "No deep level was found."}, "agreement_of_the_functionals": {"spread_of_the_binding_energy_at_mid-gap": "0.27 eV, or 15% of HSE06's binding energy", "all_give_the_reaction_with_the_elements_one_sign": true, "all_give_one_effect_on_the_gap": false}, "bare_at_mid-gap_in_HSE06": [{"charge": "−1", "net_spin_moment_mu_B": 0, "atoms": [{"atom": "Al284", "bonds_angstrom": {"C121": 1.985, "C122": 1.988, "C131": 1.99, "C151": 2.1}, "bond_angles_degrees": [106.1, 107.0, 107.1, 110.8, 111.5, 113.9], "iao_charge": 0.79}], "new_bonds_angstrom": {"C121–Al284": 1.99, "C122–Al284": 1.99, "C131–Al284": 1.99, "C151–Al284": 2.1}, "largest_move_of_a_host_atom_angstrom": {"within 5 Å": 0.15, "beyond": 0.05}, "included_correction_for_periodic_images_eV": 0.07}], "passivated_in_HSE06": [{"charge": "0", "net_spin_moment_mu_B": 0, "atoms": [{"atom": "Al284", "bonds_angstrom": {"C122": 1.91, "C121": 1.914, "C131": 1.92}, "bond_angles_degrees": [115.0, 115.3, 116.7], "iao_charge": 0.89}, {"atom": "H285", "bonds_angstrom": {"C151": 1.11}, "iao_charge": 0.27}], "new_bonds_angstrom": {"C121–Al284": 1.91, "C122–Al284": 1.91, "C131–Al284": 1.92, "C151–H285": 1.11}, "largest_move_of_a_host_atom_angstrom": {"within 5 Å": 0.6, "beyond": 0.07}, "included_correction_for_periodic_images_eV": 0.0, "near_atoms_angstrom": {"C151": [0.01, 0.0, 0.9], "H285": [-0.03, 0.04, 2.0], "Al284": [0.03, -0.04, -2.0], "Si166": [-1.24, 1.44, 0.73], "Si167": [1.83, 0.46, 0.9], "Si172": [-0.42, -1.85, 0.94], "C121": [-1.77, -0.57, -2.39], "C131": [1.37, -1.37, -2.34], "C122": [0.52, 1.74, -2.49], "O237": [2.2, 0.55, 2.51], "N185": [-0.39, -2.21, 2.67], "Si139": [2.15, 2.17, -1.73], "Si144": [-2.96, 0.7, -1.77], "C181": [-0.86, 2.91, 1.98], "Si137": [-0.82, 2.91, -2.06], "Si106": [-1.7, -0.56, -4.27], "Si116": [1.33, -1.32, -4.24], "Si107": [0.49, 1.67, -4.33], "C91": [0.03, -0.08, -4.89]}}], "hydrogen's_vibrations_in_r²SCAN": {"charge": "0", "stretches_with_only_that_bond's_atoms_moving_per_cm": [{"bond": "C151–H285", "length_angstrom": 1.11, "with_H": {"harmonic": 2899, "anharmonic_fundamental": 2776}, "with_D": {"harmonic": 2129, "anharmonic_fundamental": 2062}}], "harmonic_modes_of_its_H_with_all_other_atoms_held_per_cm": [902, 945, 2802], "their_zero_point_energy_eV": {"H": 0.288, "D": 0.204}}, "higher_forms_with_the_passivant": {"charge 0": {"HSE06": [{"eV_higher": 0.16, "net_spin_moment_mu_B": 0, "new_bonds_angstrom": {"C121–Al284": 1.91, "C122–Al284": 1.89, "C131–Al284": 1.91, "C151–H285": 1.1, "Al284–H285": 1.88}}], "r²SCAN": [{"eV_higher": 0.12, "net_spin_moment_mu_B": 0, "new_bonds_angstrom": {"C121–Al284": 1.9, "C122–Al284": 1.89, "C131–Al284": 1.91, "C151–H285": 1.1, "Al284–H285": 1.87}}, {"eV_higher": 0.39, "net_spin_moment_mu_B": 0, "new_bonds_angstrom": {"C121–Al284": 1.98, "C122–H285": 1.1, "C131–Al284": 1.93, "C151–Al284": 1.99, "Al284–H285": 1.71}}, {"eV_higher": 0.58, "net_spin_moment_mu_B": 0, "new_bonds_angstrom": {"C121–Al284": 1.93, "C122–Al284": 1.91, "C131–H285": 1.1, "C151–Al284": 2.05, "Al284–H285": 1.7}}, {"eV_higher": 0.71, "net_spin_moment_mu_B": 0, "new_bonds_angstrom": {"C121–H285": 1.1, "C122–Al284": 1.92, "C131–Al284": 1.92, "C151–Al284": 2.07, "Al284–H285": 1.69}}]}}, "charges_tried_and_not_held_with_the_passivant": {"r²SCAN": {"+2": "a hole lay in the stack's own filled states, wholly or in part", "+1": "a hole lay in the stack's own filled states, wholly or in part", "−3": "an electron lay in the stack's own empty states, wholly or in part", "−4": "an electron lay in the stack's own empty states, wholly or in part"}}, "run_times": ["r²SCAN relaxation in our DFT code, 45 runs (283 to 284 atoms): 42 to 290 s each on 16 vCPUs (AMD EPYC, Intel Xeon).", "search of the defect's forms with the learned potential PET-MAD, 6 runs (283 to 284 atoms): 319 to 948 s each on 16 vCPUs (AMD EPYC).", "r²SCAN single point with a search for lower states in our DFT code, 8 runs (283 to 284 atoms): 94 to 206 s each on 16 vCPUs (AMD EPYC).", "r²SCAN rough single points on the proposed forms in our DFT code, 17 runs (283 to 284 atoms): 19 to 115 s each on 16 vCPUs (AMD EPYC, Intel Xeon).", "relaxations with a learned potential, and not DFT, 14 runs (283 to 284 atoms): 5 to 14 s each on one shared H100.", "HSE06 relaxation in our DFT code, 12 runs (283 to 284 atoms): 160 to 584 s each on 16 vCPUs (AMD EPYC).", "HSE06 single point with a search for lower states in our DFT code, 3 runs (283 to 284 atoms): 33 to 34 s each on one H100.", "HSE06 relaxation in our DFT code, 2 runs (283 to 284 atoms): 21 to 23 s each on one H200.", "HSE06 single point with a search for lower states in our DFT code, 4 runs (283 to 284 atoms): 29 to 39 s each on one H200.", "HISS single point with a search for lower states in our DFT code, 4 runs (283 to 284 atoms): 51 to 70 s each on one H200.", "TASK single point with a search for lower states in our DFT code, 3 runs (283 atoms): 86 to 146 s each on 16 vCPUs (AMD EPYC).", "r²SCAN displacements of hydrogen in our DFT code (284 atoms): 333 s on 16 vCPUs (AMD EPYC).", "HSE06 relaxation in our DFT code (284 atoms): 18 s on one H100."]}